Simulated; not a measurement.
{"formula": "Ca3Ga4O9", "space_group": "Cmm2", "property": "large polarons", "method": {"name": "r²SCAN, by Fröhlich's model and Feynman's solution of it, from the band masses, the Born charges and the vibrations at Γ", "program": "dft", "known_error": "In our tests on six simple semiconductors and halides, the electrons' coupling lay within 20% of the value that follows from measurements in five (listed by Devreese, arXiv:cond-mat/0004497) and was half of it in CuCl (whose measured phonon we took from memory), and holes, edges of d or f bands and compounds of Pb, Bi or Po weren't tested."}, "notes": ["Masses are in electron masses, at the polar phonons' energy from each band edge, and α is the Fröhlich coupling. The model leaves out short-range forces, which can trap a carrier whatever its α.", "Here k is in the reciprocal vectors of the cell that is given.", "The remaining notes are on the crystal's structure and ground state.", "The gap in r²SCAN is typically 20 to 30% too narrow, by our tests."], "values": {"electron_frohlich_coupling": 2.04, "electron_polaron_binding_meV": 121, "electron_polaron_mass_m_e": 0.58, "hole_frohlich_coupling": 7.13, "hole_polaron_binding_meV": null, "hole_polaron_mass_m_e": null, "mean_longitudinal_polar_phonon_meV": 58}, "structure": {"cell": {"a": 14.346, "b": 16.776, "c": 5.309}, "sites": [["Ca", "2a", 0, 0, 0], ["Ca", "4d", 0.2401, 0, 0.0519], ["Ca", "4e", 0, 0.4022, 0.0957], ["Ca", "8f", 0.1295, 0.2097, 0.0381], ["Ga", "4d", 0.3878, 0, 0.6121], ["Ga", "4e", 0, 0.2624, 0.532], ["Ga", "8f", 0.1088, 0.0941, 0.5148], ["Ga", "8f", 0.2005, 0.3346, 0.5649], ["O", "2b", 0, 0.5, 0.7802], ["O", "4c", 0.25, 0.25, 0.761], ["O", "4d", 0.1021, 0, 0.343], ["O", "4d", 0.3914, 0, 0.2728], ["O", "4e", 0, 0.1543, 0.4038], ["O", "4e", 0, 0.2718, 0.869], ["O", "8f", 0.1006, 0.3048, 0.3645], ["O", "8f", 0.1133, 0.0899, 0.8505], ["O", "8f", 0.1697, 0.4149, 0.7782], ["O", "8f", 0.207, 0.1393, 0.3412]], "relaxed_in": "r²SCAN", "starting_structure": "a measured one from the Crystallography Open Database"}, "ground_state": {"method": "r²SCAN", "program": "dft", "energy_above_hull_meV_per_atom": 0, "magnetic_order": "none"}, "notes_on_the_results": {"notes": ["ε∞ is 3.28 and ε₀ is 10.6, and 1/ε∞ − 1/ε₀, as a mean over directions, is 0.209. The longitudinal polar modes that screen most lie between 28 and 93 meV. One mean stands for them only roughly.", "Electrons, at Γ: the conductivity mass is 0.39, and α uses ⟨√m⟩² = 0.38. Summed over the polar modes, α is 2.04, and with a mean phonon of 58 meV the length √(ħ/2mω) is 13.2 Å. The polaron is bound by 121 meV, and its mass is 0.58.", "Holes, at Γ: the conductivity mass is 4.7, and α uses ⟨√m⟩² = 4.8. Summed over the polar modes, α is 7.13, and with a mean phonon of 58 meV the length √(ħ/2mω) is 3.7 Å. The polaron is bound by 485 meV, and its mass is 160. With the band's anisotropy, the coupling adds to the polaron's mass, to first order, as α = 10.80 would in a round band. By direction and band, the masses run from about 0.94 to 18 or more, so one mass stands for them only roughly. The polaron's binding and mass count as no value, since so strongly coupled a carrier may well trap itself and hop, which a large polaron's model doesn't describe. Many carriers would lie further from the edge than the band was followed, so the conductivity mass and the polaron's mass are rough. Another valley at a point near k = (0.02, 0, 0.5), 0.08 eV further from the gap, is left out.", "Each band within 0.12 eV of an edge is calculated out to 0.4 Å⁻¹ from it, and interpolated smoothly between the calculated directions. The conductivity mass is from the carriers' mean squared speed in those bands, by Boltzmann's weights. Their kT is set to two fifths of the phonons' energy, so that a parabolic band's current would be carried at that energy.", "For the coupling and the range of masses, a band is taken as a parabola in each direction, which understates α and the polaron's mass where it flattens further out. Where it doesn't reach the phonons' energy, the parabola is fitted where it comes nearest to that, and is rough. In the coupling, a split-off band counts by its Boltzmann factor at 300 K, or is left out if it's over 0.04 eV away and flat in some direction. A polaron's mass is the conductivity mass times the factor that Feynman's whole solution gives for the ellipsoid that best fits its band."]}, "run_times": {"this_property": ["r²SCAN DFPT Γ-point phonons, permittivity and Born charges with their ground state (48 atoms, 16 k-points, further k-points of its own for the field's response): 6.8 min on 16 vCPUs (AMD EPYC).", "r²SCAN single point with band energies, 4 runs (48 atoms, 16 k-points): from 22 s (bands at 7 k-points) to 67 s (bands at 56 k-points) on 16 vCPUs (AMD EPYC), summing to 2.2 min.", "Together these used 2.4 vCPU-hours."]}}